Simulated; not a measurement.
{"property": "capture of carriers at a defect's level", "host": "wurtzite AlN", "formula": "AlN", "space_group": "P6_3mc", "defect": "S on a site of N next to an interstitial N", "symbol": "S_N–N_i", "level": "(0/-1)", "method": "Every value is calculated by DFT, and not measured, in our plane-wave PAW DFT code. Each is under its method's name: the screened hybrid HSE06; DD-r²SCAN, which is r²SCAN with a share of 1/ε∞ = 0.236 of unscreened exact exchange; the middle-range hybrid HISS; or plain r²SCAN, whose gap is too narrow. The cell has 160 sites, on r²SCAN's lattice, with one mean-value k-point and smooth cutoffs centred on 480 eV (HSE06 and HISS) and 510 eV (DD-r²SCAN and r²SCAN). Each charge's start came from a search of many sites, shapes and spins in r²SCAN and HSE06, on an earlier build, or from further HSE06 relaxations that bettered it. HSE06 relaxed those starts. To find two states that a downhill path joins, one charge's structure is then given the other charge and relaxed. Each method relaxed both states at those spins, and followed each along the line through the minima, with closed shells kept unpolarised. Lower electronic states were searched for at both minima's structures, and not at the other points. The points take a looser SCF tolerance than the default, which moved a test's energy by under 0.2 meV. Where the carrier leaves its orbital on the defect, the difference of the two curves is extended as a straight line. Levels have Kumagai and Oba's correction (Phys. Rev. B 89, 195205), and count from that method's own band edges. The ions beyond the cell are added, as a second vibration that a point charge displaces, to the relaxation energies, Huang–Rhys factors, light, barriers and cross-sections. Cross-sections follow Alkauskas, Yan and Van de Walle (Phys. Rev. B 90, 075202), on each method's anharmonic curves. All take HSE06's electron–phonon coupling with the bands within 26 meV of the edge, uncorrected for the cell's charge, and a point charge's Sommerfeld factor at HSE06's harmonic mean mass. That analysis is by our own code. There is no spin–orbit coupling, dispersion term, vibrational entropy or narrowing of the gap by vibrations.", "lab_check": {"result": "This kind missed most of the marks that were set before it was compared with measurements. Only its levels passed. The figures are HSE06's, mostly for Si, Ge and GaN, and no gate oxide or silicon nitride was checked.", "levels": "Passed in HSE06 and DD-r²SCAN, and missed in the other two. 55 of 57 were found, and missed by 0.13 eV on average (10% of the gap), and by up to 0.67. DD-r²SCAN's missed by 0.13, HISS's by 0.18 and r²SCAN's by 0.28. Differences within a host missed by 0.14 eV, which is 90% of their mean size, though those over 0.2 eV had the right sign in 93% of pairs. The only three in oxides (Ga₂O₃ and ZnO) were all about 0.4 eV too shallow (34 to 71% of their depth). HSE06's gaps of GaN and AlN are 8% too narrow, and the other hybrids' 5 to 16% too wide. Oxides' gaps may be further off.", "relaxation_energies": "Missed. 20 were too large by 0.17 eV on average (53% of the measured mean), as an offset and not a factor, and the other hybrids' were larger still. In GaN about 0.07 eV of that comes from how the measured ones are defined. Changes within a host were good to 28%, and those over 0.1 eV had the right sign in 96% of pairs. Ten phonon energies were 37% too low, largely as they leave out the ions beyond the cell.", "light": "Missed. All 16 energies were too low, by 0.45 eV on average (17%; DD-r²SCAN's missed by 12% and HISS's by 11%) and by up to 1.3 in ZnO, though changes over 0.2 eV within a host all had the right sign. Ten widths in GaN were within 11% on average, but their order was unreliable.", "cross_sections": "Missed badly. 30 of 44 got a value. The 16 that release under three times their relaxation energy were off by a median factor of 10, and by up to 10⁵. The other 14 were off by a median factor of about 6,000, and by up to 10¹⁰ or more, nearly all too low, as were all 7 at attractive centres.", "barriers": "Missed. The cross-sections' own had a value for only 11, which missed by 0.02 eV on average, or as much as their size. Of the 16 classical barriers on the curves, 8 were under 0.1 eV, and the rest were 0.12 to 2.3 eV. So a high barrier or a small cross-section here doesn't show that the real capture is slow."}, "known_error": "A random sample, of 69 levels of 25 defects, was repeated in HSE06 in a cell about twice as large, at one k-point. In gaps over 2 eV the levels moved by 0.3% of the gap on average, the relaxation energies by 1.5% of their mean and the barriers by 5% of theirs. In narrower gaps those were 1.3%, 7% and 27%, the last mostly in a few cases. Cross-sections typically moved under twofold, but at worst by over 10⁵ (in Ge). By the later, fuller set of those repeats, about one in nine distances between the minima, and one in seven Huang–Rhys factors, moved by 10% or more. Searching 26 crossings in all coordinates changed their barriers by about 20% of their mean, and lowered 5 by over 0.1 eV. In a small cell, VASP's HSE06 repeated 172 sums of the two relaxation energies to 0.3% of their mean in the wider gaps, and to 0.5% in the narrower. In one more it ended in another electronic state, and was 55% higher. A barrier that rests on an extended curve is rough. Searching 61 defects again, with three times the random moves, found a lower state at 7 of their 183 stable charges (4%).", "definitions": "Q is the mass-weighted distance along the straight line from the higher charge's minimum (x = 0) to the lower's (x = 1). A charge's relaxation energy is its energy at the other's structure above its own minimum. Its phonon energy is from the cell's curvature along Q about that minimum, and its Huang–Rhys factor counts the phonons in its relaxation. A barrier on the curves is the least classical energy at which the two states meet, with the carrier at its band's edge. Tunnelling or a crossing off the line can make a real activation energy far lower, and a repulsive centre's field adds to it. Marcus's is (released − λ)²/4λ, for the mean relaxation energy λ, where the two are within twofold. A capture is inverted if it releases more than the final charge's relaxation energy. Light's energies are vertical ones, between the level and that band's edge. They're given where they lie in the gap and both charges keep the carrier on the defect, and don't show that it glows. A width is at half height, for a Gaussian. It takes one vibration along the line for all those in the cell, and so is narrower than they would give wherever soft and stiff ones both take part. A cross-section is for direct capture by many phonons alone, into one final structure, and is the coefficient over √(3kT/m), with the density-of-states mass. It leaves out capture through excited or hydrogen-like states, other vibrations, Auger capture and light, so a real one can be far larger. The carrier is taken to be in its band, though many oxides trap holes by themselves. A host's atom between the sites, with an empty site beside it, has sometimes just swung aside by about 1 Å, with its bonds whole. A small v is a vacancy.", "notes_with_values_in_HSE06_unless_they_name_another_method": ["Some of these results are doubtful; see the notes after them."], "band_gap_eV": {"HSE06": 5.59, "DD-r²SCAN": 6.65, "HISS": 6.62, "r²SCAN": 4.91}, "level_above_valence_band_eV": {"HSE06": 5.27, "DD-r²SCAN": 5.8, "HISS": 5.94, "r²SCAN": 4.6}, "distance_between_the_minima_u½Å": {"HSE06": 5.81, "DD-r²SCAN": 5.78, "HISS": 5.8, "r²SCAN": 5.79}, "longest_move_of_an_atom_Å": {"HSE06": 0.71, "DD-r²SCAN": 0.7, "HISS": 0.7, "r²SCAN": 0.7}, "part_of_each_relaxation_energy_from_ions_beyond_the_cell_eV": 0.2, "states": [{"charge": 0, "net_spin_μB": 0, "structure_in_HSE06": "One S lies 0.69 Å from a 4-fold site of N, with 1 N at 1.66 Å and 4 Al at 2.13 to 2.65 Å. Of the host's other atoms, these have drawn together: Al–N from 3.08 to 2.10 Å. Of the host's other atoms, these have drawn apart: Al–N from 1.89 to 2.79 Å and Al–N from 1.90 to 3.44 Å.", "relaxation_energy_eV": {"HSE06": 2.31, "DD-r²SCAN": 2.45, "HISS": 2.62, "r²SCAN": 2.16}, "phonon_energy_meV": {"HSE06": 28, "DD-r²SCAN": 29, "HISS": 29, "r²SCAN": 27}, "Huang_Rhys_factor": {"HSE06": 78.0, "DD-r²SCAN": 80.0, "HISS": 85.0, "r²SCAN": 73.0}}, {"charge": -1, "net_spin_μB": 1, "structure_in_HSE06": "One S lies between the sites, with 3 N at 2.04 to 2.60 Å and 5 Al at 2.08 to 2.63 Å. One N lies between the sites, with 4 Al at 1.79 to 1.95 Å and 1 S at 2.04 Å. A 4-fold site of N is empty, 1.10 Å from the S and 1.03 Å from the N. Those two atoms are 2.05 Å apart. Of the host's other atoms, these have drawn together: Al–N from 3.08 to 2.14 Å.", "relaxation_is_a_rough_one_from_an_extended_curve_in": "HSE06, DD-r²SCAN, HISS and r²SCAN", "relaxation_energy_eV": {"HSE06": 1.78, "DD-r²SCAN": 2.01, "HISS": 1.99, "r²SCAN": 2.27}, "phonon_energy_meV": {"HSE06": 39, "DD-r²SCAN": 40, "HISS": 40, "r²SCAN": 39}, "Huang_Rhys_factor": {"HSE06": 42.0, "DD-r²SCAN": 48.0, "HISS": 47.0, "r²SCAN": 56.0}}], "electron_capture": {"reaction": "S_N–N_i(0) + e⁻ → S_N–N_i(-1)", "centre": "neutral", "energy_released_eV": {"HSE06": 0.33, "DD-r²SCAN": 0.85, "HISS": 0.67, "r²SCAN": 0.31}, "barrier_rests_on_an_extended_curve_in": "DD-r²SCAN and r²SCAN", "Marcus's_barrier_eV": {"HSE06": 0.36, "DD-r²SCAN": 0.21, "HISS": 0.29, "r²SCAN": 0.41}, "absorbed_light_that_frees_the_carrier_eV": {"HSE06": 2.63, "DD-r²SCAN": 3.3, "HISS": 3.29, "r²SCAN": 2.47}, "direct_multiphonon_cross_section_at_300_K_cm²": {"HSE06": 3.9e-23, "DD-r²SCAN": 6.3e-19, "HISS": 1.2e-20, "r²SCAN": 2.8e-23}, "its_range_among_the_hybrids_in_decades": 4.2, "in_HSE06": {"coupling_eV_per_u½Å": 0.046, "coupling_taken_at": "S_N–N_i(-1)", "Sommerfeld_factor_at_300_K": 1.0, "coefficient_at_300_K_cm³_per_s": 8.3e-16, "cross_section_cm²": {"150 K": "under 1e-24", "450 K": 1.8e-20}, "its_activation_energy_near_300_K_eV": 0.47}}, "hole_capture": {"reaction": "S_N–N_i(-1) + h⁺ → S_N–N_i(0)", "centre": "attractive", "energy_released_eV": {"HSE06": 5.27, "DD-r²SCAN": 5.8, "HISS": 5.94, "r²SCAN": 4.6}, "barrier_on_the_curves_eV": {"HSE06": "not found, as too few points count", "DD-r²SCAN": "not found, as too few points count", "HISS": "not found, as too few points count", "r²SCAN": "not found, as too few points count"}, "Marcus's_barrier_eV": {"HSE06": 1.27, "DD-r²SCAN": 1.43, "HISS": 1.43, "r²SCAN": 0.64}, "emitted_light_eV": {"HSE06": 2.96, "DD-r²SCAN": 3.35, "HISS": 3.32, "r²SCAN": 2.44}, "its_width_at_0_K_eV": {"HSE06": 0.54, "DD-r²SCAN": 0.55, "HISS": 0.57, "r²SCAN": 0.51}, "no_cross_section": "The curves give none."}, "agreement_between_methods": {"the_level_lies": {"in the gap's upper half": "HSE06, DD-r²SCAN, HISS and r²SCAN"}, "the_electron's_capture_is": {"not inverted": "HSE06, DD-r²SCAN, HISS and r²SCAN"}, "the_hole's_capture_is": {"inverted": "HSE06, DD-r²SCAN, HISS and r²SCAN"}, "range_of_λ_among_the_hybrids_as_percent_of_its_mean": 12}, "atoms_in_HSE06": {"orbital_that_takes_the_carrier": "By Löwdin's projections at x = 0.5 and one k-point, which can make like atoms differ, it has 29% on N1 (mostly p), 23% on S1 (mostly p) and 6% on N2 (mostly p), and 4% on the half of the atoms that is furthest from the defect.", "bonds_and_near_distances_that_change_most_Å_from_0_to_-1": ["Al1–N1 2.792 → 1.937", "Al6–S1 3.404 → 2.630", "Al3–S1 2.640 → 3.088", "Al5–S1 3.061 → 2.629", "Al4–S1 2.647 → 2.252", "S1–N1 1.659 → 2.045"], "columns": "atom | place at x = 0, in Å from the defect's middle | move to x = 1, in Å | moments at x = 0 and 1, in μB | Bader charges likewise", "nearest_atoms": ["S1 | 0.00 0.00 0.00 | -0.62 0.12 -0.32 | 0.00 0.29 | -0.55 -1.35", "N1 | 0.00 1.01 1.31 | 0.13 -0.47 0.22 | 0.00 0.35 | -2.05 -2.06", "Al1 | 0.00 -1.78 1.18 | 0.00 0.40 0.07 | 0.00 0.02 | 2.46 2.49", "Al2 | 0.00 0.50 -2.08 | 0.01 -0.03 -0.20 | 0.00 0.03 | 2.48 2.48", "N2 | 0.00 -1.41 -2.12 | 0.05 -0.06 -0.14 | 0.00 0.03 | -2.44 -2.45", "Al3 | 1.72 1.54 1.28 | -0.06 -0.11 0.01 | 0.00 0.01 | 2.49 2.48", "Al4 | -1.72 1.55 1.28 | 0.13 -0.16 -0.02 | 0.00 0.02 | 2.49 2.49", "Al5 | -1.55 -2.24 -1.40 | 0.06 0.10 0.05 | 0.00 0.02 | 2.48 2.48", "Al6 | -3.07 0.49 -1.39 | 0.06 -0.01 0.04 | 0.00 0.02 | 2.48 2.48"]}, "curves_in_HSE06": {"columns": "x | Q in u½Å | the cell's energy in eV above its own minimum, of S_N–N_i(0) | of S_N–N_i(-1). Brackets mark a point that the curve leaves out, as one charge's electrons are changing their state there or before it, and a dash one that wasn't obtained.", "points": ["-0.81 | -4.70 | 2.598 | –", "-0.61 | -3.54 | 1.414 | –", "-0.42 | -2.42 | 0.624 | (1.575)", "-0.23 | -1.31 | 0.170 | (1.188)", "0.00 | 0.00 | 0.000 | (1.059)", "0.17 | 0.97 | 0.079 | (1.075)", "0.33 | 1.94 | 0.294 | 0.986", "0.50 | 2.90 | 0.611 | 0.745", "0.67 | 3.87 | 1.007 | 0.425", "0.83 | 4.84 | 1.489 | 0.133", "1.00 | 5.81 | 2.107 | 0.000", "1.18 | 6.86 | 3.048 | 0.239", "1.28 | 7.42 | 3.746 | 0.633", "1.39 | 8.09 | 4.844 | 1.445", "1.50 | 8.71 | (6.259) | 2.655"]}, "host_crystal": {"primitive_cell_Å": ["3.1071 0.0000 0.0000", "-1.5536 2.6908 0.0000", "0.0000 0.0000 4.9789"], "supercell_matrix": [[-4, 0, 0], [1, -2, 2], [2, 5, 0]], "nearest_image_Å": 12.4, "means_over_directions_in_r²SCAN": {"optical_permittivity": 4.24, "static_permittivity": 8.23, "mean_longitudinal_optical_phonon_meV": 113}, "masses_of_one_band_and_valley_in_HSE06": {"electron": {"density_of_states": 0.3, "harmonic_mean": 0.3}, "hole": {"density_of_states": 1.6, "harmonic_mean": 0.64}}}, "notes_on_the_results": {"notes_with_values_in_HSE06_unless_they_name_another_method": ["This S_N–N_i(0) lies 0.33 eV above the lowest that was found at that charge, and so is metastable. The level between the two charges' lowest states is at 5.59 eV from the valence band's edge.", "In S_N–N_i(-1), S has left its site.", "S_N–N_i(-1) is never the lowest charge (a negative U), by at least 0.92 eV: 0 and -2 are equal at 4.67 eV from the valence band's edge.", "In HSE06, DD-r²SCAN, HISS and r²SCAN an atom moves by over 0.6 Å, so one straight vibration describes the change only roughly."]}, "run_times": ["HSE06 relaxation and search for lower electronic states in our DFT code, 4 runs (161 atoms): 16 to 28 s each on one H100.", "HSE06 in our DFT code: both charges' relaxations, the points of both curves, and the searches for lower electronic states (161 atoms): 132 s on one H100.", "HSE06 relaxation of the perfect supercell, and band edges in the primitive cell, in our DFT code (160 atoms): 16 s on one H200.", "HSE06 electron–phonon couplings with the band edges in our DFT code (161 atoms): 63 s on one H100.", "DD-r²SCAN in our DFT code: both charges' relaxations, the points of both curves, and the searches for lower electronic states (161 atoms): 245 s on one H100.", "DD-r²SCAN relaxation of the perfect supercell, and band edges in the primitive cell, in our DFT code (160 atoms): 17 s on one H200.", "HISS in our DFT code: both charges' relaxations, the points of both curves, and the searches for lower electronic states (161 atoms): 178 s on one H100.", "HISS relaxation of the perfect supercell, and band edges in the primitive cell, in our DFT code (160 atoms): 34 s on one H200.", "r²SCAN in our DFT code: both charges' relaxations, the points of both curves, and the searches for lower electronic states (161 atoms): 400 s on 32 vCPUs (Intel Xeon 6975P-C).", "r²SCAN relaxation of the perfect supercell, and band edges in the primitive cell, in our DFT code (160 atoms): 12 s on one H200."]}